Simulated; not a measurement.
{"material": "amorphous SiO₂/largely crystalline HfO₂ with an oxide layer of 75% Ag and 25% Sr", "family": "dipole layers between amorphous silica and largely crystalline hafnia", "design": {"dopant": "Ag", "codopant": "Sr", "share": 25}, "added_cations_1e14_per_cm2": {"Ag": 5.44, "Sr": 1.81}, "method": "Learned potentials made this structure. NEP89 quenched the two films, and PET-MAD relaxed them, and then, with every mass set to 25 u, melted the middle of the stack at 5000 K, held it at 3200 K for 4.5 ps, cooled it to 1400 K in 9 ps and then to 100 K, and relaxed it. r²SCAN at 500 eV (PAW, Γ point, dipole correction) then relaxed it for up to 12 steps, towards 0.12 eV/Å. Atoms tagged 0 stayed where the potentials put them, and those tagged 2 moved as one body. The undoped stacks' and crystalline oxides' values were calculated beforehand in the DFT code, with the same PAW files. A threshold shift is the vacuum step of a blank, which is the same stack with a layer of HfO₂, less this stack's.", "check_against_measurements": "This method missed its check: for six elements, differences between mean shifts were 0.32 V off, where 0.25 was allowed and predicting no change gives 0.44. That supports a large change's direction, and not its size. The other quantities are unchecked. No measured shift was compared for Ag. Measured with Sr alone, in other stacks: the most negative of five caps of unknown dose (Kirsch et al., Applied Physics Letters, 2008), whose shifts were 0.25 to 0.6 V in size (Sivasubramani et al., VLSI Symposium 2007).", "limits": "There is no silicon channel, gate metal or fixed charge, and the layer was put at the interface by hand. The potentials have no explicit long-range electrostatics. PET-MAD's energies favour large dipoles more than r²SCAN's do, so it probably exaggerates differences between layers. The slab's free faces can set its gap. The melt's height is fixed by an assumed volume for each oxide, which the added thickness mostly repeats.", "note": "This is one small glass. Its step scatters from glass to glass by 0.6 to 1.2 V, depending on the layer, so only the mean of many is a prediction. A state's shares are as the DFT code divides it among the atoms, and another division would give other shares.", "zero_of_the_shifts": "The blank only adds HfO₂ to HfO₂, which should shift nothing, yet its vacuum step lies 0.26 ± 0.05 V from that of the stack with no layer, for an unknown cause. So the zero of these shifts is unsure by about that much, and those from the blank were mostly more negative than the measured ones.", "threshold_shift_of_all_cells_V": {"mean": -1.051, "standard_error": 0.075, "cells": 123, "mean_from_the_stack_with_no_layer": -0.787}, "r2SCAN": {"vacuum_step_hafnia_less_silica_eV": -0.609, "slab_gap_eV": 2.214, "highest_filled_state_shares": {"O": 0.5, "Si": 0.0, "Hf": 0.02, "Ag": 0.47, "Sr": 0.0}, "lowest_empty_state_shares": {"O": 0.45, "Si": 0.04, "Hf": 0.03, "Ag": 0.45, "Sr": 0.03}, "threshold_shift_V": -1.051, "largest_force_left_eV_per_angstrom": 0.092, "dopants": {"Ag": {"effective_coordination_number": 3.08, "oxygen_bond_angstrom": 2.294, "share_of_its_oxygens_on_Si": 0.62, "share_of_its_oxygens_on_Hf": 0.44}, "Sr": {"effective_coordination_number": 5.2, "oxygen_bond_angstrom": 2.574, "share_of_its_oxygens_on_Si": 0.67, "share_of_its_oxygens_on_Hf": 0.5}}, "Si_O_Si_bridges": 45, "oxygens_on_one_Si": 6, "O_O_bonds": 0}, "structure_from_the_learned_potentials": {"cell_angstrom": [10.5, 10.5, 28.0], "elements": "O O O O O O Si O O O O Si O Si O O O O O O Si Si O O O Si O O Si Si O O Si O O O Si Si O O O Si O Si O Si O O O O O Si Si Si O O Si Si O Si O Si O Si O O O Si O O O Si O Hf Hf O O Hf O Hf Hf O O Hf O O Hf O O O O O Hf Hf Hf O O O O O O Hf O Hf O O O Hf O Hf O Hf Hf Hf O O Hf O O O O O O Hf O O O O O O O O Hf O O O Hf Hf O O Hf Hf O O O Ag Ag Ag O O O O Sr Ag Ag Ag Sr", "tags": "0111001010010010101010111001010000101100101101000110011100100100110111011222112211222222211111112221222212221112211111212111122211211221212221111111111111111", "positions_angstrom": [[5.513, 0.102, 5.346], [9.623, 0.717, 9.753], [10.397, 6.62, 11.904], [6.261, 7.1, 10.237], [1.048, 9.253, 6.11], [4.401, 6.578, 8.235], [4.335, 3.608, 9.459], [0.268, 1.223, 5.305], [4.818, 0.541, 11.935], [9.171, 1.807, 7.291], [7.974, 6.078, 5.177], [3.947, 3.388, 14.688], [6.774, 4.021, 6.156], [9.333, 6.546, 7.919], [7.781, 0.511, 11.876], [2.059, 8.61, 8.424], [9.256, 8.966, 11.098], [5.366, 3.629, 8.237], [9.59, 6.882, 9.492], [2.837, 3.448, 8.797], [5.138, 7.657, 9.19], [8.251, 4.642, 5.956], [4.296, 4.755, 10.638], [7.417, 6.612, 12.805], [4.058, 4.285, 13.274], [6.03, 10.327, 8.361], [4.247, 4.987, 6.193], [6.352, 0.036, 9.888], [10.263, 1.562, 8.444], [2.526, 8.94, 9.908], [8.074, 7.434, 7.364], [4.642, 2.486, 5.938], [9.298, 1.867, 5.671], [9.106, 3.44, 5.234], [10.383, 0.514, 12.437], [2.879, 0.58, 5.845], [6.295, 10.419, 11.494], [0.998, 5.417, 12.124], [4.71, 0.629, 7.82], [7.489, 8.835, 5.25], [3.661, 1.879, 14.183], [4.408, 0.924, 6.23], [1.25, 8.378, 10.725], [3.666, 1.212, 10.936], [7.22, 0.104, 7.307], [3.946, 5.389, 12.123], [5.75, 8.758, 8.123], [9.016, 5.047, 7.345], [2.831, 7.26, 6.289], [2.344, 2.266, 11.168], [2.843, 10.495, 10.246], [1.318, 0.357, 6.226], [1.547, 7.996, 7.016], [1.673, 3.271, 9.96], [2.486, 6.1, 12.233], [1.16, 4.573, 10.741], [7.268, 7.373, 5.931], [4.265, 6.544, 6.613], [6.254, 8.92, 12.106], [5.257, 3.793, 6.624], [1.049, 0.831, 7.763], [6.326, 7.291, 11.882], [5.643, 7.14, 5.97], [7.098, 10.354, 5.695], [4.67, 2.193, 10.155], [3.959, 8.227, 10.169], [0.276, 7.023, 7.299], [9.327, 0.121, 11.288], [4.919, 6.644, 12.482], [0.344, 2.867, 9.165], [8.124, 0.929, 5.033], [10.24, 7.739, 10.72], [5.717, 4.776, 19.251], [0.378, 1.904, 22.536], [0.379, 7.159, 22.534], [5.631, 3.057, 22.958], [3.847, 10.106, 17.269], [9.142, 3.436, 17.697], [9.132, 8.309, 22.959], [9.13, 9.744, 21.43], [0.389, 0.83, 18.796], [9.07, 10.018, 19.253], [2.124, 8.307, 22.96], [7.378, 7.16, 22.539], [7.378, 0.655, 20.95], [3.878, 0.655, 20.948], [2.129, 4.493, 21.438], [5.629, 8.308, 22.967], [9.129, 5.866, 22.908], [5.649, 7.302, 19.059], [5.633, 2.047, 19.062], [0.314, 2.287, 17.167], [5.598, 8.779, 17.524], [2.244, 8.832, 17.397], [7.363, 0.933, 18.84], [9.305, 7.249, 18.588], [7.382, 3.381, 21.143], [3.879, 5.906, 20.952], [0.382, 5.898, 20.955], [7.314, 10.116, 17.289], [0.38, 3.372, 21.145], [3.878, 7.157, 22.539], [5.626, 0.617, 22.904], [2.128, 9.742, 21.429], [2.512, 3.792, 15.425], [0.379, 8.622, 21.136], [2.131, 5.864, 22.909], [5.63, 4.497, 21.433], [7.25, 7.538, 17.163], [3.866, 0.932, 18.827], [0.335, 4.837, 17.252], [5.628, 9.745, 21.435], [9.132, 4.495, 21.436], [7.364, 6.175, 18.759], [5.547, 8.694, 15.359], [9.1, 4.747, 19.294], [5.621, 3.499, 17.564], [5.606, 10.02, 19.255], [2.127, 3.054, 22.966], [5.323, 3.795, 15.464], [3.879, 3.38, 21.148], [2.093, 4.744, 19.285], [7.411, 4.872, 17.206], [3.879, 6.215, 18.825], [3.892, 2.325, 17.292], [9.128, 0.614, 22.903], [3.88, 8.628, 21.15], [0.378, 0.648, 20.951], [1.701, 8.247, 15.519], [9.17, 2.036, 19.126], [7.378, 5.907, 20.955], [2.082, 2.024, 18.988], [8.946, 8.881, 17.382], [9.129, 3.056, 22.963], [5.627, 5.866, 22.907], [7.439, 2.37, 17.292], [7.379, 1.911, 22.532], [0.376, 6.003, 18.88], [7.378, 8.629, 21.148], [2.127, 0.612, 22.901], [3.878, 1.907, 22.534], [2.176, 3.502, 17.515], [2.16, 10.006, 19.269], [3.938, 7.562, 17.268], [0.589, 4.556, 13.381], [1.344, 6.034, 15.143], [0.565, 9.508, 14.06], [9.29, 7.286, 13.873], [1.915, 7.275, 18.676], [0.371, 9.821, 17.395], [3.891, 4.827, 17.465], [9.254, 8.72, 15.443], [6.396, 6.161, 15.135], [3.594, 8.031, 14.427], [4.704, 0.134, 14.798], [7.431, 9.549, 14.424], [1.219, 2.27, 13.692]]}, "structure_after_r2SCAN": {"cell_angstrom": [10.5, 10.5, 28.0], "elements": "O O O O O O Si O O O O Si O Si O O O O O O Si Si O O O Si O O Si Si O O Si O O O Si Si O O O Si O Si O Si O O O O O Si Si Si O O Si Si O Si O Si O Si O O O Si O O O Si O Hf Hf O O Hf O Hf Hf O O Hf O O Hf O O O O O Hf Hf Hf O O O O O O Hf O Hf O O O Hf O Hf O Hf Hf Hf O O Hf O O O O O O Hf O O O O O O O O Hf O O O Hf Hf O O Hf Hf O O O Ag Ag Ag O O O O Sr Ag Ag Ag Sr", "tags": "0111001010010010101010111001010000101100101101000110011100100100110111011222112211222222211111112221222212221112211111212111122211211221212221111111111111111", "positions_angstrom": [[5.513, 0.102, 5.346], [9.592, 0.706, 9.705], [10.394, 6.618, 11.853], [6.273, 7.063, 10.152], [1.048, 9.253, 6.11], [4.401, 6.578, 8.235], [4.324, 3.633, 9.444], [0.268, 1.223, 5.305], [4.821, 0.527, 11.894], [9.171, 1.807, 7.291], [7.974, 6.078, 5.177], [3.906, 3.347, 14.401], [6.774, 4.021, 6.156], [9.333, 6.546, 7.919], [7.777, 0.514, 11.85], [2.059, 8.61, 8.424], [9.227, 8.967, 11.048], [5.366, 3.629, 8.237], [9.58, 6.887, 9.479], [2.837, 3.448, 8.797], [5.125, 7.662, 9.175], [8.251, 4.642, 5.956], [4.293, 4.877, 10.498], [7.446, 6.59, 12.664], [4.073, 4.236, 13.013], [6.03, 10.327, 8.361], [4.247, 4.987, 6.193], [6.374, 0.098, 9.86], [10.263, 1.562, 8.444], [2.52, 8.971, 9.908], [8.074, 7.434, 7.364], [4.642, 2.486, 5.938], [9.298, 1.867, 5.671], [9.106, 3.44, 5.234], [10.379, 0.523, 12.345], [2.879, 0.58, 5.845], [6.291, 10.429, 11.454], [0.987, 5.406, 12.038], [4.71, 0.629, 7.82], [7.489, 8.835, 5.25], [3.536, 1.853, 13.893], [4.408, 0.924, 6.23], [1.231, 8.415, 10.713], [3.633, 1.259, 10.975], [7.22, 0.104, 7.307], [3.929, 5.435, 11.99], [5.75, 8.758, 8.123], [9.016, 5.047, 7.345], [2.831, 7.26, 6.289], [2.29, 2.29, 11.141], [2.836, 10.521, 10.263], [1.318, 0.357, 6.226], [1.547, 7.996, 7.016], [1.66, 3.283, 9.936], [2.466, 6.118, 12.192], [1.192, 4.653, 10.615], [7.268, 7.373, 5.931], [4.265, 6.544, 6.613], [6.258, 8.903, 11.97], [5.257, 3.793, 6.624], [1.049, 0.831, 7.763], [6.344, 7.283, 11.779], [5.643, 7.14, 5.97], [7.098, 10.354, 5.695], [4.648, 2.262, 10.223], [3.955, 8.247, 10.156], [0.276, 7.023, 7.299], [9.304, 0.118, 11.231], [4.932, 6.654, 12.393], [0.324, 2.874, 9.156], [8.124, 0.929, 5.033], [10.232, 7.752, 10.698], [5.698, 4.808, 18.888], [0.342, 1.945, 22.163], [0.343, 7.2, 22.161], [5.595, 3.098, 22.585], [3.81, 10.133, 16.907], [9.107, 3.467, 17.319], [9.096, 8.35, 22.586], [9.093, 9.785, 21.057], [0.358, 0.868, 18.421], [9.033, 10.064, 18.881], [2.088, 8.348, 22.587], [7.342, 7.202, 22.166], [7.342, 0.696, 20.577], [3.842, 0.696, 20.575], [2.093, 4.534, 21.064], [5.593, 8.35, 22.594], [9.093, 5.908, 22.535], [5.62, 7.326, 18.698], [5.604, 2.074, 18.712], [0.287, 2.304, 16.732], [5.566, 8.794, 17.173], [2.214, 8.862, 17.064], [7.33, 0.965, 18.474], [9.286, 7.279, 18.233], [7.346, 3.422, 20.77], [3.843, 5.947, 20.579], [0.346, 5.939, 20.582], [7.27, 10.146, 16.934], [0.344, 3.413, 20.772], [3.842, 7.198, 22.166], [5.59, 0.658, 22.531], [2.092, 9.783, 21.056], [2.5, 3.819, 15.137], [0.342, 8.663, 20.763], [2.095, 5.906, 22.536], [5.594, 4.539, 21.06], [7.236, 7.561, 16.823], [3.834, 0.95, 18.467], [0.309, 4.858, 16.899], [5.592, 9.786, 21.062], [9.096, 4.536, 21.064], [7.342, 6.201, 18.404], [5.524, 8.681, 15.048], [9.069, 4.776, 18.919], [5.598, 3.507, 17.231], [5.567, 10.056, 18.889], [2.091, 3.095, 22.593], [5.305, 3.711, 15.148], [3.843, 3.421, 20.775], [2.066, 4.785, 18.92], [7.39, 4.891, 16.843], [3.847, 6.248, 18.464], [3.853, 2.348, 16.959], [9.092, 0.655, 22.53], [3.844, 8.67, 20.777], [0.342, 0.689, 20.578], [1.664, 8.233, 15.214], [9.157, 2.08, 18.741], [7.342, 5.948, 20.582], [2.031, 2.059, 18.629], [8.914, 8.921, 17.048], [9.093, 3.098, 22.59], [5.591, 5.908, 22.534], [7.412, 2.388, 16.931], [7.343, 1.952, 22.159], [0.341, 6.043, 18.526], [7.342, 8.67, 20.775], [2.091, 0.653, 22.528], [3.842, 1.948, 22.16], [2.155, 3.543, 17.199], [2.132, 10.043, 18.904], [3.898, 7.589, 16.92], [0.521, 4.487, 13.228], [1.253, 6.039, 14.957], [0.65, 9.479, 13.754], [9.297, 7.254, 13.784], [1.878, 7.304, 18.33], [0.35, 9.859, 17.046], [3.881, 4.861, 17.108], [9.231, 8.867, 15.125], [6.32, 6.157, 14.867], [3.539, 8.094, 14.069], [4.646, 0.132, 14.528], [7.388, 9.723, 14.211], [1.026, 2.218, 13.817]]}, "run_times": ["melt and quench of 2 cells with the learned potential PET-MAD, 64 runs (157 atoms): 2,708 to 5,599 s each on 4 vCPUs (AMD EPYC, Intel Xeon).", "r²SCAN relaxation, 125 runs (157 atoms): 108 to 845 s each on 16 vCPUs (AMD EPYC, Intel Xeon).", "HSE06 single point, 4 runs (157 atoms): 424 to 968 s each on 16 vCPUs (AMD EPYC, Intel Xeon)."]}